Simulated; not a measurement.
{"formula": "Sr2MgP2", "space_group": "Cmc2_1", "property": "spin–orbit splittings at the band edges", "method": {"name": "r²SCAN with spin–orbit coupling", "program": "dft", "known_error": "In our tests on 11 semiconductors with no atom heavier than tellurium, r²SCAN's split-off energies were typically 5% under the measured ones (in Carrier and Wei, arXiv:cond-mat/0403409), while its gaps are usually too narrow, and its spin splittings have had only one test against measurement (Sakano et al., arXiv:1205.3005)."}, "notes": ["The bands, and so the gap, were made self-consistent with spin–orbit coupling, with no atom moved.", "Coordinates of k are in the reciprocal axes of the conventional cell.", "The remaining notes are on the crystal's structure and ground state.", "The gap in r²SCAN+rVV10 is typically 20 to 30% too narrow, by our tests."], "values": {"r²SCAN_gap_without_the_coupling_eV": 1.64, "r²SCAN_gap_with_the_coupling_eV": 1.63, "valence_top_at": "Γ", "conduction_bottom_at": "zone-boundary point k = (0, 1, 0)", "valence_spin_splitting_meV": 0, "valence_spin_splitting_coefficient_α_eV_Å": 0.22, "conduction_spin_splitting_meV": 0, "conduction_spin_splitting_coefficient_α_eV_Å": "under 0.05"}, "structure": {"cell": {"a": 4.321, "b": 16.373, "c": 7.532}, "sites": [["Sr", "4a", 0, 0.0386, 0], ["Sr", "4a", 0, 0.2038, 0.3342], ["Mg", "4a", 0, 0.4052, 0.1474], ["P", "4a", 0, 0.1706, 0.7289], ["P", "4a", 0, 0.4415, 0.7992]], "relaxed_in": "r²SCAN+rVV10", "starting_structure": "a calculated one, made by putting other elements into a structure from the Materials Project or the Crystallography Open Database and relaxing it with the learned potential PET-OMat"}, "ground_state": {"method": "r²SCAN+rVV10", "program": "dft", "energy_above_hull_meV_per_atom": 0, "magnetic_order": "none"}, "notes_on_the_results": {"notes": ["Without the coupling, the valence edge at Γ has three levels within 152 meV. With it, the second pair of levels there lies 124 meV lower than the first, and the third 164 meV lower. The closest fit to one threefold level has a split-off energy of 39 meV. That doesn't count as a value, since unrelated levels can fit so small an energy by chance.", "Without the coupling, the conduction edge isn't a threefold level that lies clear of the other bands, so it gets no split-off energy.", "Spins at the valence edge: the band's two branches lie within 1 meV of each other. Near Γ they part by 2αk, with a linear coefficient α of 0.22 eV Å along [1 0 0] and next to nothing across it. The spins keep mostly to one axis, along [0 1 0]. Their component along it makes up 100% of their squared length, with each direction of k weighted by its splitting squared. Rashba's pattern makes up 48% of the spins' squared length, with the same weights.", "Spins at the conduction edge: the band's two branches lie within 1 meV of each other. Near the zone-boundary point k = (0, 1, 0) they have no splitting that is linear in k, or one with a coefficient under 0.05 eV Å. The fit gives about 0.008, which is too small to be resolved here."]}, "run_times": {"this_property": ["r²SCAN single point, 2 runs (10 atoms): 11 s (40 k-points) and 21 s (160 k-points) on 4 vCPUs (AMD EPYC).", "r²SCAN single point with band energies, 2 runs (10 atoms, 40 k-points): 14 s (bands at 8 k-points) and 22 s (bands at 66 k-points) on 4 vCPUs (AMD EPYC).", "r²SCAN+SOC single point with band energies (10 atoms, 40 k-points, with a search for the band edges over many further k-points): 30 s on 16 vCPUs (AMD EPYC).", "Together these used 13 vCPU-minutes."]}}